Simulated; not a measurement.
{"formula": "Sc4SbP2", "space_group": "Cmcm", "property": "plasma frequency and Fermi velocity", "method": {"name": "r²SCAN", "program": "The DFT code and BoltzTraP2 26.3.1", "known_error": "In our tests on 28 metals, its plasma frequencies missed the measured ones by 13% in the median and were mostly too high, most of all in the magnets Fe and FeSn, at 1.7 and 2.6 times the measured."}, "notes": ["BoltzTraP2 interpolated the bands from 2294 irreducible k-points. The sums over the Fermi surface are at 300 K, without spin–orbit coupling. The plasma frequency is Drude's, unscreened. All electrons are taken to have one mean free path λ, which isn't calculated. Correlations that make electrons heavier are left out."], "structure": {"cell": {"a": 3.858, "b": 12.339, "c": 12.593}, "sites": [["Sc", "4a", 0, 0, 0], ["Sc", "4c", 0, 0.4336, 0.25], ["Sc", "8f", 0, 0.2626, 0.6168], ["Sb", "4c", 0, 0.1088, 0.25], ["P", "8f", 0, 0.3669, 0.0581]], "relaxed_in": "r²SCAN", "starting_structure": "a calculated one from the Alexandria database"}, "values": {"plasma_frequency_eV": 2.21, "rms_fermi_velocity_1e5_m_per_s": 2.5, "resistivity_times_mean_free_path_1e-16_ohm_m2": 27.2, "lowest_plasma_frequency_eV": 1.26, "highest_plasma_frequency_eV": 2.66, "resistivity_times_mean_free_path_along_best_axis_1e-16_ohm_m2": 18.8, "resistivity_times_mean_free_path_along_worst_axis_1e-16_ohm_m2": 72.0}, "ground_state": {"method": "r²SCAN", "program": "dft", "energy_above_hull_meV_per_atom": 24, "magnetic_order": "none"}, "notes_on_the_results": {"notes": ["The plasma frequency is 2.66 eV along a, 2.44 along b and 1.26 along c, with a root mean square of 2.21. On their own k-mesh, these sums have 0.64 states per eV and atom at the Fermi level.", "The resistivity times λ is 18.8 × 10⁻¹⁶ Ω m² along a, 23.1 along b and 72.0 along c, with a harmonic mean of 27.2."]}, "run_times": {"this_property": ["r²SCAN single point with band energies, 12 runs (14 atoms, 180 k-points): from 12 s (bands at 54 k-points) to 43 s (bands at 765 k-points) on 16 vCPUs (AMD EPYC), summing to 5.4 min.", "BoltzTraP2, band interpolation and Boltzmann transport, 5 runs (14 atoms): from 3 s (6 bands, 54 irreducible k-points) to 29 s (7 bands, 2,294 irreducible k-points) on 4 vCPUs (AMD EPYC), summing to 43 s.", "Together these used 89 vCPU-minutes."]}}